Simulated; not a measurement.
{"formula": "TbNiGa2", "space_group": "Cmcm", "property": "Raman spectrum", "method": {"name": "harmonic modes at Γ, from force constants by perturbation theory in r²SCAN", "program": "Our DFT code, with our own scripts for the modes and their symmetries", "known_error": "In our tests on 8 metals, half of 23 measured Raman lines were met within 2.1%, but three were 13 to 15% off."}, "notes": ["The lines' areas aren't calculated.", "The k-points can move a metal's low modes far: in our tests a denser mesh raised one by half in one metal, and made a large imaginary one real in another.", "Our tests of these vibrations against measurement had no crystal with a partly filled 4f shell in the core.", "The remaining notes are on the crystal's structure and ground state.", "A real form can lie above another if it is made at high pressure or temperature. DFT can also misrank two forms, as r²SCAN puts rutile above anatase, and hcp Co above bcc.", "Tb is calculated as trivalent, with its 4f electrons held in the core, so their moment and levels are left out. Its PAW file is pslibrary's, regenerated with an added f projector that was set by agreement with VASP."], "caution": "Some of these results are doubtful; see the notes after them.", "values": {"lines_allowed_by_symmetry": 12, "strongest_line_cm-1": null, "strongest_line_percent_of_area": null, "strongest_line_efficiency_1e-9_per_cm_per_sr": null, "total_efficiency_1e-9_per_cm_per_sr": null, "lines": [{"frequency_cm-1": 85, "symmetry": "B1g", "kinetic_energy_and_motion": "Tb 74%, Ga 21%"}, {"frequency_cm-1": 88, "symmetry": "Ag", "kinetic_energy_and_motion": "Tb 72%, Ga 26%"}, {"frequency_cm-1": 107, "symmetry": "B3g", "kinetic_energy_and_motion": "Tb 69%, Ga 30%"}, {"frequency_cm-1": 118, "symmetry": "B3g", "kinetic_energy_and_motion": "Ga 82%, Ni 18%"}, {"frequency_cm-1": 132, "symmetry": "B1g", "kinetic_energy_and_motion": "Ni 39%, Ga 38%, Tb 23%"}, {"frequency_cm-1": 149, "symmetry": "Ag", "kinetic_energy_and_motion": "Ni 51%, Ga 43%"}, {"frequency_cm-1": 165, "symmetry": "B2g", "kinetic_energy_and_motion": "Ga 100%"}, {"frequency_cm-1": 169, "symmetry": "Ag", "kinetic_energy_and_motion": "Ga 46%, Ni 35%, Tb 19%"}, {"frequency_cm-1": 169, "symmetry": "B3g", "kinetic_energy_and_motion": "Ga 69%, Tb 31%"}, {"frequency_cm-1": 218, "symmetry": "B3g", "kinetic_energy_and_motion": "Ni 81%, Ga 18%"}, {"frequency_cm-1": 231, "symmetry": "Ag", "kinetic_energy_and_motion": "Ga 85%"}, {"frequency_cm-1": 233, "symmetry": "B1g", "kinetic_energy_and_motion": "Ni 57%, Ga 41%"}], "optical_modes_by_where_symmetry_allows_them": {"Raman": "4Ag + 3B1g + B2g + 4B3g", "infrared": "3B1u + 3B2u + 2B3u", "neither Raman nor infrared": "Au"}}, "structure": {"cell": {"a": 4.066, "b": 10.2, "c": 6.625}, "sites": [["Tb", "4c", 0, 0.0682, 0.25], ["Ni", "4c", 0, 0.7879, 0.25], ["Ga", "8f", 0, 0.3502, 0.055]], "relaxed_in": "r²SCAN", "starting_structure": "a calculated one from the Materials Project"}, "ground_state": {"method": "r²SCAN", "program": "our DFT code", "energy_above_hull_meV_per_atom": 14, "magnetic_order_without_4f_moments": "none"}, "notes_on_the_results": {"notes": ["In r²SCAN the crystal has no gap, so any laser would be in resonance.", "A separate calculation of its harmonic spectrum, by frozen waves, found no imaginary mode at its own wavevectors.", "The remaining notes are on the crystal's structure and ground state.", "The crystal lies 14 meV per atom above another structure of this formula, one built by analogy with a form of SmNiGa₂, in space group Cmmm."]}, "run_times": {"this_property": ["Our DFT code, r²SCAN DFPT Γ-point phonons with their ground state (8 atoms, 640 k-points): 16 min on 16 vCPUs (Intel Xeon)."]}}